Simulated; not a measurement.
{"formula": "Ta2TeO8", "space_group": "C2/m", "property": "elastic stiffness", "method": {"name": "r²SCAN, from the stresses under small strains with the atoms relaxed, at 0 K", "program": "dft", "known_error": "In our tests of r²SCAN on semiconductors and insulators without moments, the bulk modulus was typically 6% from the measured one (167 crystals), and the shear modulus 4%, mostly too high (57)."}, "notes": ["The values leave out spin–orbit coupling.", "The remaining notes are on the crystal's structure and ground state.", "In a wide-gap oxide of Ti, V, Nb, Ta, Mo or W, the gap in r²SCAN is typically 0 to 15% below the measured edge of absorption, by our tests."], "caution": "Some of these results are doubtful; see the notes after them.", "values": {"bulk_modulus_GPa": null, "shear_modulus_GPa": null, "young_modulus_GPa": null, "poisson_ratio": null, "elastically_stable": null, "elastic_constants_GPa": null, "density_g_per_cm3": 6.38}, "structure": {"cell": {"a": 9.013, "b": 5.948, "c": 6.059, "beta": 98.52}, "sites": [["Ta", "4i", 0.3807, 0, 0.2969], ["Te", "2a", 0, 0, 0], ["O", "4i", 0.1634, 0, 0.2338], ["O", "4i", 0.3911, 0, 0.6044], ["O", "8j", 0.0985, 0.2249, 0.8501]], "relaxed_in": "r²SCAN", "starting_structure": "a calculated one from the Alexandria database"}, "ground_state": {"method": "r²SCAN", "program": "dft", "energy_above_hull_meV_per_atom": 89, "magnetic_order": "none"}, "notes_on_the_results": {"notes": ["A strain of about 1% moves atoms by up to 0.38 Å, too far for the stresses to be taken as linear in it, so there are no reliable elastic constants. The crystal is very soft along that motion, or unstable. Atoms of the site O3, counting that element's sites in the structure's order, move furthest, one of them roughly along [12−1], under the strain ε₂ = −1%, ε₄ = +1.5%, ε₆ = −0.1% (x along a and y in the plane of a and b).", "A linear fit to the stresses all the same gives, in GPa, C₁₁ = 168, C₁₂ = 4.5, C₁₃ = 41.8, C₂₂ = 133, C₂₃ = 28.0, C₃₃ = 55.3, C₄₄ = 15.4, C₅₅ = 56.5, C₆₆ = −2.2, C₁₅ = 46.9, C₂₅ = −13.4, C₃₅ = 40.7, C₄₆ = −27.9 (atoms relaxed under strains of about 1%, x along a and y in the plane of a and b). By those the crystal would be mechanically unstable, but such a fit can't show that it is. These numbers may be far off, and don't count as results."]}, "run_times": {"this_property": ["r²SCAN relaxation in a fixed cell for the elastic constants, 8 runs (11 atoms, 147 k-points): from 10 s (6 steps) to 24 s (9 steps) on 16 vCPUs (AMD EPYC), summing to 2.2 min."]}}